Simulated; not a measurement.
{"formula": "Mg2AgSn2", "space_group": "Cmmm", "property": "optical response and colour of a metal", "method": {"name": "r²SCAN", "program": "dft", "known_error": "In our tests on 21 metals, its reflectance near 633 nm missed the measured one by 4 percentage points in the median, but by 19 to 28 in copper, TiN and AuAl₂, and in an earlier test by 38 in VN."}, "notes": ["The spectrum is that of independent particles, without local fields or spin–orbit coupling. The free electrons' damping isn't calculated, but taken as 0.1 eV. The transitions between bands are smeared by 0.1 eV, and their lifetimes, which would smooth peaks and dips, are left out.", "A reflectance is a flat surface's at normal incidence, and the colour is that of its mirror reflection in daylight. They and ε are means over polarisations. The film is free-standing and has that mean ε, and the sunlight is AM1.5G. The sphere is far smaller than the wavelength, and a value for a range is a mean over photon energy. The dip is the lowest clear local minimum from 390 to 750 nm, and its place is only rough.", "r²SCAN puts the filled d bands of Ag too high, so any transitions from them begin too low, in a true metal by some tenths of an eV.", "The lowest plasmon is taken as the first energy at which ε₁ rises through zero with an ε₂ under 2, or under 5 if that zero is sharp. The strongest peak of energy loss can lie far higher. Over 8 eV ε₁ often grazes zero, so the plasmon can be many eV wide, and another zero could have counted. Its energy hasn't been tested against measurement.", "The remaining notes are on the crystal's structure and ground state.", "r²SCAN puts grey tin, the reference for Sn, about 0.1 eV per atom too far below white tin, the metal (against the real difference in Mehl et al., arXiv:2010.07168). So a metal's formation energy can be about 0.1 eV too high for each Sn atom, as our fit to measured intermetallics also finds, with a wide scatter. That changes its energy above the hull only where elemental Sn is a competing phase."], "structure": {"cell": {"a": 3.307, "b": 21.023, "c": 3.21}, "sites": [["Mg", "4i", 0, 0.0808, 0], ["Ag", "2c", 0.5, 0, 0.5], ["Sn", "4j", 0, 0.3161, 0.5]], "relaxed_in": "r²SCAN", "starting_structure": "a calculated one from the Alexandria database"}, "values": {"unscreened_plasma_energy_of_free_electrons_eV": 7.84, "least_unscreened_plasma_energy_over_polarisations_eV": 6.81, "polarisation_of_plasmon_and_onset": "along c", "lowest_plasmon_eV": 12.45, "interband_onset_eV": null, "reflectance_percent": {"450 nm": 78, "550 nm": 84, "633 nm": 90, "650 nm": 90}, "permittivity_at_633_nm": {"ε1": -30, "ε2": 9.9}, "dip_in_reflectance": {"wavelength_nm": 440, "reflectance_percent": 78}, "interband_ε2": {"0.5 eV": 129, "0.75 eV": 106, "1 eV": 66, "1.25 eV": 37, "1.5 eV": 23, "2 eV": 8.6, "3 eV": 5.9, "5 eV": 2.6}, "plasmonic_quality_−ε1/ε2_at_633_nm": 3.0, "colour_CIELAB": {"L*": 94, "a*": 1, "b*": 4, "C*": 4}, "sunlight_absorbed_by_an_opaque_piece_percent": 13, "daylight_through_a_10_nm_film_percent": 24, "width_of_hyperbolic_range_eV": 0.0, "absorption_of_a_small_sphere_in_water_um2_per_um3": {"400 to 700 nm": 8.6, "700 to 1350 nm": 1.1}, "mean_interband_ε2_from_800_to_2500_nm": 68}, "ground_state": {"method": "r²SCAN", "program": "dft", "energy_above_hull_meV_per_atom": 95, "magnetic_order": "none"}, "notes_on_the_results": {"notes": ["The free electrons' plasma energy is 7.84 eV (8.2 along a, 6.8 along b and 8.4 along c). The plasmon is given for light polarised along c, where the crystal conducts best. With the transitions between bands, the lowest plasmon lies at 12.45 eV, where that polarisation's ε₁ rises through zero and ε₂, with the free electrons' part, is 0.45.", "Up to 8 eV, the mean ε₂ of the transitions between bands has a local peak of 5.5 at 3.9 eV. For light polarised along c, the ε₂ of the transitions between bands is already over 1 at 0.3 eV, the lowest energy that is looked at, so no onset is given. A clear window, in which it stays under 1 just above the plasmon, is looked for only where the plasmon lies under 5 eV.", "At 633 nm, depending on the polarisation, it reflects 91% along a, 86% along b and 91% along c, a contrast of 5 points.", "The absorption of a small sphere of it in water has no strong, clear peak between 0.5 and 5 eV, but rises to 131 μm² per μm³ by 5 eV. The sphere's plasmon needs ε₁ near −3.5 and a small ε₂."]}, "run_times": {"this_property": ["r²SCAN single point with independent-particle optics (5 atoms, 504 k-points, 252-point k-mesh for the optics, 68 bands, k·p interpolation between the k-points): 44 s on 4 vCPUs (AMD EPYC)."]}}